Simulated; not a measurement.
{"material": "amorphous SiO₂/largely crystalline HfO₂ with an oxide layer of 75% Al and 25% Ca", "family": "dipole layers between amorphous silica and largely crystalline hafnia", "design": {"dopant": "Ca", "codopant": "Al", "share": 75}, "added_cations_1e14_per_cm2": {"Al": 5.44, "Ca": 1.81}, "method": "Learned potentials made this structure. NEP89 quenched the two films, and PET-MAD relaxed them, and then, with every mass set to 25 u, melted the middle of the stack at 5000 K, held it at 3200 K for 4.5 ps, cooled it to 1400 K in 9 ps and then to 100 K, and relaxed it. r²SCAN at 500 eV (PAW, Γ point, dipole correction) then relaxed it for up to 12 steps, towards 0.12 eV/Å. Atoms tagged 0 stayed where the potentials put them, and those tagged 2 moved as one body. The undoped stacks' and crystalline oxides' values were calculated beforehand in the DFT code, with the same PAW files. A threshold shift is the vacuum step of a blank, which is the same stack with a layer of HfO₂, less this stack's.", "check_against_measurements": "This method missed its check: for six elements, differences between mean shifts were 0.32 V off, where 0.25 was allowed and predicting no change gives 0.44. That supports a large change's direction, and not its size. The other quantities are unchecked. Measured with Al alone, in other stacks: +40 mV for each 10¹⁴/cm² (Suarez-Segovia et al., IEEE Electron Device Letters), and +0.12 V for 0.56 nm of its oxide (Zheng et al., IEEE Transactions on Electron Devices, 2022). No measured shift was compared for Ca.", "limits": "There is no silicon channel, gate metal or fixed charge, and the layer was put at the interface by hand. The potentials have no explicit long-range electrostatics. PET-MAD's energies favour large dipoles more than r²SCAN's do, so it probably exaggerates differences between layers. The slab's free faces can set its gap. The melt's height is fixed by an assumed volume for each oxide, which the added thickness mostly repeats.", "note": "This is one small glass. Its step scatters from glass to glass by 0.6 to 1.2 V, depending on the layer, so only the mean of many is a prediction. A state's shares are as the DFT code divides it among the atoms, and another division would give other shares.", "zero_of_the_shifts": "The blank only adds HfO₂ to HfO₂, which should shift nothing, yet its vacuum step lies 0.26 ± 0.05 V from that of the stack with no layer, for an unknown cause. So the zero of these shifts is unsure by about that much, and those from the blank were mostly more negative than the measured ones. This layer's mean shift is negative from the blank and positive from the stack with no layer, so the calculation doesn't show which way it moves a threshold.", "threshold_shift_of_all_cells_V": {"mean": -0.211, "standard_error": 0.076, "cells": 126, "mean_from_the_stack_with_no_layer": 0.06}, "r2SCAN": {"vacuum_step_hafnia_less_silica_eV": -1.766, "slab_gap_eV": 3.989, "highest_filled_state_shares": {"O": 0.95, "Si": 0.0, "Hf": 0.05, "Al": 0.01, "Ca": 0.0}, "lowest_empty_state_shares": {"O": 0.4, "Si": 0.0, "Hf": 0.59, "Al": 0.01, "Ca": 0.0}, "threshold_shift_V": -0.178, "largest_force_left_eV_per_angstrom": 0.103, "dopants": {"Al": {"effective_coordination_number": 4.16, "oxygen_bond_angstrom": 1.802, "share_of_its_oxygens_on_Si": 0.14, "share_of_its_oxygens_on_Hf": 0.9}, "Ca": {"effective_coordination_number": 4.21, "oxygen_bond_angstrom": 2.287, "share_of_its_oxygens_on_Si": 0.56, "share_of_its_oxygens_on_Hf": 0.67}}, "Si_O_Si_bridges": 42, "oxygens_on_one_Si": 12, "O_O_bonds": 0}, "structure_from_the_learned_potentials": {"cell_angstrom": [10.5, 10.5, 29.0], "elements": "O O O O O Si Si O Si Si Si Si O O O O O O Si O O O Si O Si Si O Si Si O O O O O O Si O O O O Si O O O O Si Si Si O O O Si Si Si O O O O O O O Si O O O Si O O Si Si O O Hf Hf O Hf Hf O Hf O O O O O Hf O O O O Hf O O Hf Hf Hf Hf Hf O Hf O O Hf Hf O O O O O O O O Hf O O Hf O Hf O O O O O Hf O O Hf O O O O O Hf O O O O Hf O Hf O O O Hf O Al O Ca Al O O Al Al O Al O O O O Ca O O Al O", "tags": "1110001010101101001111000100110001011100111010110101001111011100011100002121211222111211111221211111222121112222222222212111111221222111211212221111111111111111111", "positions_angstrom": [[7.46, 0.842, 9.971], [0.051, 7.451, 11.579], [10.103, 6.73, 17.448], [3.056, 2.138, 5.524], [9.836, 2.84, 7.817], [6.588, 8.017, 8.774], [8.635, 9.776, 14.698], [6.633, 6.939, 7.57], [2.644, 8.246, 9.483], [5.746, 5.693, 7.082], [9.012, 4.784, 14.477], [9.728, 3.36, 6.263], [9.157, 9.532, 10.683], [2.559, 7.695, 16.501], [7.892, 8.933, 8.619], [1.024, 8.003, 9.428], [4.562, 0.267, 6.692], [6.863, 2.815, 7.757], [7.548, 6.335, 10.985], [2.852, 0.779, 11.382], [10.277, 4.318, 13.59], [6.455, 7.221, 10.164], [1.737, 2.535, 6.358], [1.404, 1.349, 7.434], [3.181, 6.99, 6.937], [0.009, 6.814, 9.929], [0.522, 5.616, 8.766], [4.098, 9.515, 7.558], [10.048, 8.998, 11.907], [3.923, 5.671, 14.806], [2.936, 9.624, 8.71], [5.341, 8.984, 8.447], [10.031, 4.957, 6.388], [0.755, 10.089, 11.982], [1.696, 6.51, 6.536], [1.251, 0.998, 11.326], [3.346, 8.573, 10.916], [1.079, 2.255, 14.812], [3.284, 7.019, 8.572], [5.412, 4.876, 8.443], [3.871, 9.979, 11.661], [0.636, 1.427, 9.907], [7.351, 4.71, 11.068], [1.871, 3.975, 7.126], [7.762, 4.167, 13.662], [6.883, 3.196, 6.162], [0.943, 3.217, 13.522], [6.761, 3.92, 12.386], [3.531, 8.483, 6.435], [5.445, 4.741, 12.864], [0.426, 2.668, 5.402], [3.092, 4.259, 14.75], [5.512, 3.273, 8.557], [0.095, 1.511, 8.39], [8.915, 6.497, 10.044], [7.283, 6.867, 12.514], [3.892, 2.872, 14.787], [0.816, 2.236, 12.259], [6.562, 4.777, 6.033], [5.285, 0.128, 11.11], [3.956, 9.691, 13.206], [8.476, 10.215, 9.397], [9.449, 0.382, 8.292], [4.343, 6.039, 6.357], [8.344, 2.953, 5.555], [6.21, 1.425, 10.827], [5.462, 2.612, 10.008], [7.519, 1.042, 17.759], [0.892, 5.282, 7.228], [4.426, 1.811, 6.315], [4.299, 2.592, 7.738], [5.72, 2.302, 5.467], [7.525, 1.565, 23.168], [9.237, 10.401, 18.238], [2.272, 0.422, 23.587], [0.277, 7.699, 19.437], [4.024, 1.572, 23.167], [9.286, 3.9, 20.061], [8.32, 7.448, 16.35], [2.269, 5.675, 23.595], [0.521, 2.825, 21.589], [9.272, 8.115, 23.537], [7.499, 6.197, 17.842], [4.936, 7.895, 15.072], [3.634, 2.434, 19.459], [5.776, 0.421, 23.591], [5.11, 0.646, 15.529], [7.211, 8.966, 15.112], [3.3, 10.224, 19.245], [7.182, 2.409, 19.515], [9.06, 4.06, 15.94], [0.519, 5.35, 21.78], [4.019, 6.825, 23.165], [2.51, 9.452, 17.588], [9.272, 9.483, 22.058], [3.904, 5.973, 19.488], [7.339, 7.668, 19.56], [3.652, 2.582, 17.46], [9.241, 5.0, 18.365], [9.272, 9.15, 19.96], [9.269, 5.673, 23.598], [0.521, 1.568, 23.168], [5.773, 9.486, 22.062], [6.089, 9.292, 19.962], [5.771, 5.677, 23.594], [0.309, 3.748, 18.125], [2.794, 4.294, 19.869], [1.666, 1.924, 19.116], [7.524, 0.1, 21.77], [5.771, 2.863, 23.542], [9.272, 2.86, 23.55], [2.271, 9.489, 22.059], [2.268, 8.116, 23.531], [0.521, 8.076, 21.578], [7.522, 6.822, 23.167], [0.521, 0.103, 21.772], [9.271, 4.232, 22.076], [7.531, 2.823, 21.589], [5.768, 8.118, 23.537], [4.806, 9.258, 17.35], [4.022, 8.077, 21.579], [9.997, 1.473, 17.011], [1.417, 2.455, 16.904], [5.687, 6.643, 19.872], [7.648, 3.721, 18.053], [8.175, 2.207, 16.272], [2.266, 7.172, 19.318], [7.526, 8.072, 21.581], [4.021, 5.349, 21.782], [2.034, 4.383, 16.007], [4.025, 0.103, 21.775], [5.772, 4.237, 22.072], [2.273, 2.863, 23.542], [6.762, 5.995, 15.545], [9.189, 6.512, 19.805], [6.219, 3.291, 16.216], [0.52, 6.824, 23.164], [5.643, 3.796, 19.913], [5.853, 6.43, 13.862], [9.27, 0.416, 23.588], [7.892, 8.756, 17.877], [7.524, 5.349, 21.781], [2.269, 4.236, 22.071], [4.023, 2.825, 21.585], [4.037, 6.841, 16.184], [9.266, 6.362, 14.796], [2.957, 0.75, 14.325], [6.373, 4.934, 17.06], [0.603, 9.323, 18.256], [8.341, 0.858, 14.8], [0.095, 2.627, 19.694], [5.036, 10.129, 18.9], [9.196, 9.21, 13.276], [5.526, 9.469, 15.693], [4.685, 5.757, 17.492], [2.197, 0.505, 16.482], [9.24, 1.403, 19.631], [5.429, 1.331, 19.278], [0.933, 6.401, 15.653], [2.251, 4.19, 13.358], [9.553, 9.128, 15.884], [4.824, 2.252, 16.131], [6.672, 2.307, 12.141]]}, "structure_after_r2SCAN": {"cell_angstrom": [10.5, 10.5, 29.0], "elements": "O O O O O Si Si O Si Si Si Si O O O O O O Si O O O Si O Si Si O Si Si O O O O O O Si O O O O Si O O O O Si Si Si O O O Si Si Si O O O O O O O Si O O O Si O O Si Si O O Hf Hf O Hf Hf O Hf O O O O O Hf O O O O Hf O O Hf Hf Hf Hf Hf O Hf O O Hf Hf O O O O O O O O Hf O O Hf O Hf O O O O O Hf O O Hf O O O O O Hf O O O O Hf O Hf O O O Hf O Al O Ca Al O O Al Al O Al O O O O Ca O O Al O", "tags": "1110001010101101001111000100110001011100111010110101001111011100011100002121211222111211111221211111222121112222222222212111111221222111211212221111111111111111111", "positions_angstrom": [[7.55, 0.841, 9.931], [0.167, 7.339, 11.485], [10.607, 6.312, 17.477], [3.056, 2.138, 5.524], [9.836, 2.84, 7.817], [6.588, 8.017, 8.774], [9.034, 9.453, 14.767], [6.633, 6.939, 7.57], [2.633, 8.236, 9.454], [5.746, 5.693, 7.082], [9.427, 4.537, 14.446], [9.728, 3.36, 6.263], [9.178, 9.466, 10.723], [3.032, 7.326, 16.611], [7.892, 8.933, 8.619], [1.014, 8.032, 9.343], [4.562, 0.267, 6.692], [6.863, 2.815, 7.757], [7.63, 6.302, 10.908], [3.002, 0.645, 11.232], [10.761, 4.099, 13.667], [6.486, 7.199, 10.163], [1.737, 2.535, 6.358], [1.404, 1.349, 7.434], [3.181, 6.99, 6.937], [0.042, 6.809, 9.859], [0.522, 5.616, 8.766], [4.098, 9.515, 7.558], [10.192, 8.886, 11.842], [4.387, 5.352, 14.919], [2.936, 9.624, 8.71], [5.341, 8.984, 8.447], [10.031, 4.957, 6.388], [0.891, 9.973, 11.833], [1.696, 6.51, 6.536], [1.409, 0.895, 11.238], [3.41, 8.475, 10.849], [1.537, 1.948, 14.812], [3.284, 7.019, 8.572], [5.412, 4.876, 8.443], [4.008, 9.859, 11.558], [0.674, 1.412, 9.899], [7.496, 4.663, 10.959], [1.871, 3.975, 7.126], [8.192, 4.111, 13.491], [6.883, 3.196, 6.162], [1.387, 2.962, 13.561], [7.068, 3.827, 12.31], [3.531, 8.483, 6.435], [5.764, 4.571, 12.904], [0.426, 2.668, 5.402], [3.586, 3.933, 14.811], [5.512, 3.273, 8.557], [0.095, 1.511, 8.39], [8.944, 6.547, 9.948], [7.496, 6.783, 12.466], [4.393, 2.55, 14.828], [1.102, 2.096, 12.254], [6.562, 4.777, 6.033], [5.418, 0.066, 11.062], [4.135, 9.49, 13.08], [8.528, 10.172, 9.413], [9.449, 0.382, 8.292], [4.343, 6.039, 6.357], [8.344, 2.953, 5.555], [6.304, 1.39, 10.787], [5.513, 2.586, 10.008], [8.069, 0.58, 17.756], [0.892, 5.282, 7.228], [4.426, 1.811, 6.315], [4.299, 2.592, 7.738], [5.72, 2.302, 5.467], [8.089, 0.924, 23.196], [9.778, 9.894, 18.212], [2.836, -0.22, 23.616], [0.83, 7.18, 19.429], [4.588, 0.931, 23.196], [9.813, 3.324, 20.075], [8.784, 7.052, 16.399], [2.833, 5.034, 23.624], [1.085, 2.184, 21.617], [9.836, 7.474, 23.565], [8.036, 5.724, 17.864], [5.301, 7.614, 15.089], [4.185, 1.808, 19.465], [6.34, -0.22, 23.619], [5.564, 0.269, 15.543], [7.65, 8.595, 15.185], [3.898, 9.964, 19.223], [7.773, 1.908, 19.533], [9.432, 3.752, 15.879], [1.083, 4.709, 21.809], [4.583, 6.184, 23.194], [3.033, 9.119, 17.609], [9.836, 8.842, 22.087], [4.453, 5.429, 19.596], [7.881, 7.116, 19.596], [4.204, 2.138, 17.491], [9.767, 4.525, 18.404], [9.82, 8.583, 19.963], [9.833, 5.032, 23.627], [1.085, 0.927, 23.197], [6.337, 8.845, 22.091], [6.583, 8.696, 19.996], [6.335, 5.036, 23.623], [0.839, 3.323, 18.142], [3.373, 3.701, 19.909], [2.166, 1.426, 19.065], [8.088, -0.541, 21.799], [6.335, 2.222, 23.571], [9.837, 2.219, 23.579], [2.835, 8.848, 22.087], [2.832, 7.475, 23.56], [1.085, 7.435, 21.607], [8.086, 6.181, 23.196], [1.085, -0.538, 21.801], [9.835, 3.591, 22.104], [8.095, 2.182, 21.618], [6.332, 7.476, 23.566], [5.327, 8.804, 17.394], [4.586, 7.436, 21.608], [10.521, 1.084, 17.01], [1.933, 2.076, 16.928], [6.275, 6.036, 19.933], [8.213, 3.236, 18.076], [8.723, 1.835, 16.336], [2.819, 6.634, 19.418], [8.09, 7.431, 21.609], [4.585, 4.708, 21.811], [2.533, 4.009, 16.075], [4.589, -0.538, 21.803], [6.336, 3.596, 22.101], [2.838, 2.222, 23.571], [7.201, 5.711, 15.596], [9.758, 5.966, 19.853], [6.729, 2.933, 16.226], [1.084, 6.183, 23.193], [6.234, 3.237, 19.97], [6.252, 6.2, 13.92], [9.834, -0.225, 23.617], [8.366, 8.302, 17.941], [8.088, 4.708, 21.81], [2.833, 3.595, 22.1], [4.588, 2.184, 21.614], [4.532, 6.508, 16.297], [9.723, 6.1, 14.808], [3.388, 0.484, 14.351], [6.864, 4.556, 17.048], [1.175, 8.873, 18.314], [8.729, 0.53, 14.833], [0.63, 2.086, 19.701], [5.628, 9.638, 18.939], [9.545, 8.939, 13.323], [5.993, 9.115, 15.749], [5.205, 5.365, 17.548], [2.669, 0.108, 16.464], [9.814, 0.846, 19.629], [6.05, 0.806, 19.314], [1.432, 6.033, 15.674], [2.731, 3.888, 13.426], [9.971, 8.845, 15.97], [5.345, 1.887, 16.137], [6.893, 2.229, 12.075]]}, "run_times": ["melt and quench of 2 cells with the learned potential PET-MAD, 64 runs (163 atoms): 1,989 to 5,285 s each on 4 vCPUs (AMD EPYC, Intel Xeon).", "r²SCAN relaxation, 127 runs (163 atoms): 100 to 832 s each on 16 vCPUs (AMD EPYC, Intel Xeon).", "HSE06 single point, 4 runs (163 atoms): 403 to 799 s each on 16 vCPUs (AMD EPYC, Intel Xeon)."]}